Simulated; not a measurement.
{"formula": "SmCu4Ag", "space_group": "F-43m", "property": "surface energy and work function", "of": {"face": "(1 1 0)", "termination": "half a plane of Cu, with SmCu2Ag at 1.26 Å beneath it as cut"}, "method": {"name": "r²SCAN on a slab", "program": "our DFT code", "known_error": "In our r²SCAN tests, work functions were 0.2 eV too low on average and up to 0.7 (37 faces of 16 crystals), and five elements' mean surface energies within 21% of measurement; compounds' are untested."}, "notes": ["The surface stress is rough: in our test on one face of a metal, it went from 0.8 to 1.9 N/m with the mesh and the thickness.", "The cut leaves half of one plane on each side, and a face that ends in a whole plane can have very different values.", "The cut breaks 19.4 Cu–Ag (2.96 Å), 19.4 Sm–Cu (2.96 Å), 16.7 Cu–Cu (2.49 to 2.55 Å) and 5.6 Sm–Ag (3.09 Å) bonds per nm², for the two new faces together.", "The slab is bare and stoichiometric. A learned potential (PET-OMat) chose its cut and starting positions, from which r²SCAN relaxed it. A reconstruction may have been missed, and no other thickness was tried.", "The remaining notes are on the crystal's structure and ground state.", "Sm is calculated as trivalent, with its 4f electrons held in the core, so their moment and levels are left out. Its PAW file is pslibrary's, regenerated with an added f projector that was set by agreement with VASP."], "values": {"surface_energy_J_per_m2": 1.55, "work_function_eV": 3.87, "tensile_surface_stress_averaged_over_directions_N_per_m": 1.1, "outer_atoms_move_out_from_slab_middle_A": {"Cu": -0.2}}, "structure": {"cell": {"a": 7.137}, "sites": [["Sm", "4a", 0, 0, 0], ["Cu", "16e", 0.6234, 0.6234, 0.6234], ["Ag", "4c", 0.25, 0.25, 0.25]], "relaxed_in": "r²SCAN", "starting_structure": "a calculated one from the Materials Project", "slab": {"atoms": 60, "thickness_A": 12.6, "surface_cell": {"a": 7.14, "b": 10.09, "gamma": 90.0}}}, "ground_state": {"method": "r²SCAN", "program": "our DFT code", "energy_above_hull_meV_per_atom": 0, "magnetic_order_without_4f_moments": "none"}, "notes_on_the_results": {"notes": ["Another cut of this face gives 1.57 J/m², as the mean of its two sides.", "Another cut of this face gives 1.54 J/m²."]}, "run_times": {"this_property": ["The learned potential PET-OMat, first guess at the structure, which DFT may not use (6 atoms): 10 s on 4 vCPUs (AMD EPYC).", "The learned potential PET-OMat, screening and relaxations of candidate slabs, 3 runs (at most 112 atoms): from 57 s (1 face) to 2.6 min (7 faces) on 16 vCPUs (AMD EPYC), summing to 4.5 min.", "Our DFT code, r²SCAN relaxation in a fixed cell, 3 runs (cell with vacuum, 4 steps): from 23 s (24 atoms, 64 k-points) to 62 s (30 atoms, 48 k-points) on 16 vCPUs (AMD EPYC), summing to 2.0 min.", "Our DFT code, r²SCAN relaxation in a fixed cell (48 atoms, 32 k-points, cell with vacuum, 4 steps): 6 s on one H100 GPU.", "Our DFT code, r²SCAN single point, 5 runs: from 53 s (6 atoms, 1,936 k-points) to 3.4 min (48 atoms, 66 k-points, cell with vacuum) on 4 vCPUs, summing to 10 min.", "Our DFT code, r²SCAN single point, 2 runs: 58 s (12 atoms, 1,254 k-points) and 97 s (30 atoms, 88 k-points, cell with vacuum) on 16 vCPUs (AMD EPYC).", "Our DFT code, r²SCAN relaxation in a fixed cell, 4 runs (cell with vacuum, 4 steps): from 41 s (48 atoms, 36 k-points) to 2.5 min (60 atoms, 24 k-points) on 16 vCPUs (AMD EPYC), summing to 5.0 min.", "Our DFT code, r²SCAN single point, 6 runs: from 41 s (12 atoms, 1,216 k-points) to 3.2 min (60 atoms, 48 k-points, cell with vacuum) on 16 vCPUs (AMD EPYC), summing to 8.3 min.", "Our DFT code, r²SCAN single point (6 atoms, 2,299 k-points): 92 s on 4 vCPUs (AMD EPYC).", "Together these used 6.8 vCPU-hours and 6 s of an H100.", "These runs were for 8 cuts of its faces together."]}}